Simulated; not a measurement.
{"material": "amorphous Zr₅₁B₂₀Si₁₅P₁₄", "nominal_atomic_percent": {"B": 20.0, "P": 14.0, "Si": 15.0, "Zr": 51.0}, "how_its_cells_were_made": "The learned potential PET-MAD-S 1.6 cooled 6 melts of about 100 atoms (starting temperature 3800 to 4200 K) at 100 to 110 K/ps, with its pressure corrected to DFT's, to 45% of their starting temperature, and then to 300 K in a few ps. VASP, in r²SCAN at one k-point, without spin, then relaxed each glass's atoms and volume at 0 K. So fast a quench leaves more disorder than a real glass has, and the composition may really crystallise or unmix.", "cell": "Number 1 of 6. One cell's values scatter about the glass's.", "atoms_in_the_cell": {"B": 20, "P": 14, "Si": 15, "Zr": 51}, "structure": {"method": "A learned potential's quench, relaxed in r²SCAN by VASP.", "cubic_cell_side_angstrom": 11.961, "positions_angstrom": {"B": [[5.65, 2.79, 8.83], [3.47, 5.13, 10.06], [1.21, 3.93, 2.15], [1.42, 8.78, 4.39], [1.81, 11.68, 11.67], [7.89, 5.45, 9.43], [2.67, 0.41, 10.39], [5.95, 3.92, 2.79], [4.19, 9.42, 8.84], [4.33, 2.36, 8.03], [9.78, 0.52, 9.85], [4.15, 10.06, 1.77], [8.78, 8.86, 0.71], [2.37, 4.73, 3.15], [5.18, 4.18, 1.26], [6.57, 9.84, 3.94], [0.69, 6.61, 11.77], [3.08, 1.22, 4.85], [8.83, 5.62, 6.34], [11.23, 6.69, 10.78]], "P": [[8.7, 0.27, 1.82], [9.33, 7.14, 1.52], [4.84, 7.79, 8.02], [6.18, 2.18, 3.84], [8.31, 1.34, 6.91], [11.76, 5.9, 4.16], [1.76, 8.25, 11.81], [0.02, 0.69, 7.16], [1.91, 4.19, 6.77], [0.51, 6.94, 7.5], [9.03, 3.96, 5.26], [2.12, 0.68, 3.12], [6.42, 11.41, 11.19], [6.19, 7.28, 11.38]], "Si": [[4.31, 2.75, 0.13], [9.06, 8.67, 8.62], [0.3, 3.15, 10.63], [6.61, 7.77, 3.84], [8.93, 3.91, 10.13], [7.11, 11.31, 7.44], [3.64, 8.12, 1.32], [3.65, 11.48, 6.01], [11.72, 9.44, 3.29], [10.26, 10.78, 4.99], [11.82, 11.36, 0.22], [4.67, 6.71, 5.58], [11.33, 2.87, 2.35], [0.56, 10.43, 7.74], [8.2, 3.7, 0.35]], "Zr": [[10.41, 1.66, 5.38], [9.83, 11.17, 7.8], [7.14, 5.73, 1.61], [11.33, 8.31, 5.72], [4.15, 0.06, 0.29], [6.56, 1.7, 1.2], [7.69, 3.82, 7.7], [6.26, 9.3, 1.13], [1.1, 11.21, 5.09], [8.65, 2.98, 2.89], [1.26, 7.05, 2.38], [8.92, 9.44, 2.94], [10.13, 1.85, 11.89], [4.72, 11.67, 3.43], [0.27, 0.43, 9.77], [10.42, 2.42, 8.51], [7.55, 1.21, 9.54], [8.75, 7.18, 10.91], [11.03, 5.0, 0.59], [3.8, 8.84, 3.92], [1.13, 5.41, 9.48], [4.27, 4.9, 7.86], [2.53, 8.77, 7.03], [6.55, 9.43, 9.46], [11.22, 8.64, 0.61], [2.2, 10.04, 10.0], [9.15, 10.79, 11.41], [1.85, 10.36, 1.82], [7.81, 11.94, 4.48], [9.32, 6.39, 4.01], [8.34, 8.95, 5.93], [4.37, 5.96, 2.86], [2.03, 6.3, 5.26], [3.86, 7.37, 10.38], [11.1, 0.18, 2.72], [10.07, 6.03, 8.51], [11.29, 4.69, 6.3], [2.37, 1.74, 7.12], [3.72, 2.69, 2.62], [3.03, 2.75, 9.92], [5.65, 1.45, 6.36], [7.16, 6.8, 7.71], [6.77, 5.03, 4.87], [6.01, 4.58, 10.71], [4.56, 11.86, 8.85], [5.53, 9.63, 6.22], [1.34, 1.78, 0.79], [1.18, 2.89, 4.39], [11.65, 8.54, 9.38], [2.6, 4.91, 0.42], [4.01, 3.85, 5.11]]}}, "density": {"method": "The volume that VASP's r²SCAN gave after the learned potential's quench.", "known_error": "Against 31 measured amorphous metals it was 3% high on average, and its root-mean-square error in a change was 9%.", "g_per_cm3": 5.55}, "resistivity": {"method": "Calculated by the Kubo–Greenwood formula, in r²SCAN without spin, by our plane-wave PAW DFT code, at 500 eV on a shifted 3×3×3 mesh. The formula's delta function is broadened to a half-width of 0.1 eV at 1/e of its height. The conductivity is averaged over the axes. The structure is VASP's relaxed one, with no thermal motion, so the temperature enters only by the Fermi function. Spin–orbit coupling, localisation beyond the cell, and a real sample's impurities, voids and surfaces are left out.", "known_error": "It narrowly missed our bar on 93 measured amorphous metals with under 40% of Mn, Fe and Co. It was about 10% low on average, and the root-mean-square error of the logarithm was 26% (32% among films), against 53% for one constant. By a split made afterwards, the 71 that are based on transition metals give 21% against 28%, with 83% of clearly different pairs in the right order, where our bar is 85%. All ten that measure over 300 µΩ cm came out at 0.4 to 0.7 of that. Only one of the 93 held nitrogen, and none was a boride or phosphide of an early transition metal.", "at_300_k_microohm_cm": 214.0, "at_other_broadenings_microohm_cm": {"0.05 eV": 249.0, "0.2 eV": 216.0, "0.4 eV": 221.0}, "notes_on_the_results": {"cautions": ["The ten checked alloys that were calculated at over 200 µΩ cm came out at 0.5 to 1.4 of their measured values, and mostly too low."]}}, "density_of_states": {"method": "Our sums over the same levels, in r²SCAN without spin, by our plane-wave PAW DFT code, each broadened by exp(−x²/s²) with s = 0.15 eV, and counting both spins.", "known_error": "It wasn't checked against measurements. A measured Sommerfeld coefficient is larger than the bare one, by the electrons' coupling to vibrations and spins.", "at_the_fermi_level_per_ev_and_atom": 0.47}, "run_times": ["r²SCAN ground state and Kubo–Greenwood sums in our DFT code (100 atoms): 138 s on 16 vCPUs (AMD EPYC)."]}